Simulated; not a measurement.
{"series": "Interstitial B at the interface, for amorphous SiO₂ between electrodes, by the electrode", "what_changes": "the electrode", "about": "These values are gathered from the members' own records, and the series may have further members that aren't given here. A pair of members is compared in the methods that have both. The methods disagree on it if two put it in opposite orders, each by more than any stated margin, and it's otherwise too close to tell if one is within that margin. Signs are counted likewise. A percentage is null where the mean size is within the margin. Agreement between methods doesn't show that they're right.", "quantities": [{"quantity": "the formation energy at the electrode's Fermi level, with atoms from their elements, in eV"}, {"quantity": "the shift of the electron barrier at the nearer interface, scaled in proportion to 10¹⁴ defects per cm², in eV", "methods_and_checks": ["Plane-wave PAW DFT, with waves that fade out about a cutoff of 510 eV and end at 561, a shifted 2×2×1 k-mesh and 0.2 eV of Gaussian smearing, extrapolated to none. The meta-GGA r²SCAN relaxed all the atoms, and so did the screened hybrid HSE06 for a defect that was put over 3.5 Å into the oxide. The other values, with the meta-GGA LAK's and the GGA PBEsol's, are single points on r²SCAN's structures. Each functional's last run had a search for lower electronic states, and a free spin unless a note says otherwise. A hybrid gives the oxide the widest gap of these, and is the least suited to the metal. Against 10 measured barriers for electrons, in stacks with stoichiometric interfaces, HSE06 was 1.34 eV off on average (42% of their size), mostly too low. That failed our check, as it did no better between like cases than predicting no change. Against 8 measured barriers for electrons, in stacks with oxidised interfaces, HSE06 was 0.80 eV off on average (25% of their size), mostly too low. That failed our check, as it did no better between like cases than predicting no change. A defect's shift of the barrier had the measured sign in 9 of 9 cases in HSE06, as a median over sites, though 7 of those medians were under 0.1 eV. No formation energy or size of a shift was checked. The members also differ in their sites' own bonding. Each stack has its own density, of 6 to 11 × 10¹³ defects per cm², and no energy is corrected to a lone defect."], "members": [{"member": "Mo(110) with 1.8 more O per nm², 1.7 Å from the electrode's outer plane at interface 1", "note": "In r²SCAN the bonding also changed over 5 Å from the defect (Mo7–O154 and Mo11–O122), which is particular to this model, and the bands' shifts include that dipole. The barrier's shift is this form's, and not the defect's in general. In r²SCAN another form is 0.05 eV higher, and at this cell's density shifts it by −0.15 eV instead of −0.27. ", "HSE06": -0.31, "LAK": -0.31, "r²SCAN": -0.3, "PBEsol": -0.27}, {"member": "Ru(0001) with 1.1 more O per nm², 1.4 Å from the electrode's outer plane at interface 1", "note": "With a free spin HSE06 makes a false magnet of this electrode (0.32 μB on its average atom), so its values here have no spin.", "HSE06": -0.31, "LAK": -0.32, "r²SCAN": -0.3, "PBEsol": -0.3}], "agreement": {"margin": 0.02, "all methods": {"on_each_member's_sign": {"agree": 2, "disagree": 0}, "on_each_pair's_order": {"agree": 0, "disagree": 0, "too_close_to_tell": 1}}, "LAK against HSE06": {"on_each_member's_sign": {"agree": 2, "disagree": 0}, "on_each_pair's_order": {"agree": 0, "disagree": 0, "too_close_to_tell": 1}, "mean_difference": -0.005, "mean_absolute_difference_as_percent_of_the_mean_size": 1.6, "mean_absolute_difference_in_changes_between_members_as_percent_of_their_mean_size": null}, "r²SCAN against HSE06": {"on_each_member's_sign": {"agree": 2, "disagree": 0}, "on_each_pair's_order": {"agree": 0, "disagree": 0, "too_close_to_tell": 1}, "mean_difference": 0.01, "mean_absolute_difference_as_percent_of_the_mean_size": 3.2, "mean_absolute_difference_in_changes_between_members_as_percent_of_their_mean_size": null}, "PBEsol against HSE06": {"on_each_member's_sign": {"agree": 2, "disagree": 0}, "on_each_pair's_order": {"agree": 0, "disagree": 0, "too_close_to_tell": 1}, "mean_difference": 0.025, "mean_absolute_difference_as_percent_of_the_mean_size": 8.1, "mean_absolute_difference_in_changes_between_members_as_percent_of_their_mean_size": null}}}]}